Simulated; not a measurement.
{"formula": "GdCu2Si2", "space_group": "I4/mmm", "property": "optical response and colour of a metal", "method": {"name": "r²SCAN", "program": "dft", "known_error": "In our tests on 21 metals, its reflectance near 633 nm missed the measured one by 4 percentage points in the median, but by 19 to 28 in copper, TiN and AuAl₂, and in an earlier test by 38 in VN."}, "notes": ["The spectrum is that of independent particles, without local fields or spin–orbit coupling. The free electrons' damping isn't calculated, but taken as 0.1 eV. The transitions between bands are smeared by 0.1 eV, and their lifetimes, which would smooth peaks and dips, are left out.", "A reflectance is a flat surface's at normal incidence, and the colour is that of its mirror reflection in daylight. They and ε are means over polarisations. The film is free-standing and has that mean ε, and the sunlight is AM1.5G. The sphere is far smaller than the wavelength, and a value for a range is a mean over photon energy.", "r²SCAN puts the filled d bands of Cu too high, so any transitions from them begin too low, in a true metal by some tenths of an eV. These are the figures of the magnetic order that is given, and can change much with that order. The plasma energy and colour can be far off if the moments are false. r²SCAN misplaces the f levels of Gd, so the transitions from or to them are unreliable.", "The lowest plasmon is taken as the first energy at which ε₁ rises through zero with an ε₂ under 2, or under 5 if that zero is sharp. The strongest peak of energy loss can lie far higher. Over 8 eV ε₁ often grazes zero, so the plasmon can be many eV wide, and another zero could have counted. Its energy hasn't been tested against measurement.", "The remaining notes are on the crystal's structure and ground state.", "r²SCAN can choose the wrong magnetic order in a metal."], "structure": {"cell": {"a": 3.991, "c": 9.901}, "sites": [["Gd", "2a", 0, 0, 0], ["Cu", "4d", 0, 0.5, 0.25], ["Si", "4e", 0, 0, 0.3807]], "relaxed_in": "r²SCAN", "starting_structure": "a calculated one from the Materials Project"}, "values": {"unscreened_plasma_energy_of_free_electrons_eV": 4.82, "least_unscreened_plasma_energy_over_polarisations_eV": 4.72, "polarisation_of_plasmon_and_onset": "none, as they are those of the mean ε", "lowest_plasmon_eV": 16.42, "interband_onset_eV": null, "reflectance_percent": {"450 nm": 49, "550 nm": 47, "633 nm": 50, "650 nm": 50}, "permittivity_at_633_nm": {"ε1": 2.3, "ε2": 18}, "interband_ε2": {"0.5 eV": 19, "0.75 eV": 20, "1 eV": 18, "1.25 eV": 21, "1.5 eV": 20, "2 eV": 17, "3 eV": 14, "5 eV": 9.9}, "colour_CIELAB": {"L*": 75, "a*": 3, "b*": -1, "C*": 3}, "sunlight_absorbed_by_an_opaque_piece_percent": 47, "daylight_through_a_10_nm_film_percent": 27, "width_of_hyperbolic_range_eV": 0.0, "absorption_of_a_small_sphere_in_water_um2_per_um3": {"400 to 700 nm": 15, "700 to 1350 nm": 6.6}, "mean_interband_ε2_from_800_to_2500_nm": 20}, "ground_state": {"method": "r²SCAN", "program": "dft", "energy_above_hull_meV_per_atom": 0, "magnetic_order": "antiferromagnetic"}, "notes_on_the_results": {"notes": ["The free electrons' plasma energy is 4.82 eV (4.9 across c and 4.7 along c). The mean ε₁ first rises through zero at 1.08 eV, but with an ε₂ of 21 that is too damped to count as a plasmon. The lowest zero that is sharp, or has little loss, is the plasmon at 16.42 eV.", "The mean ε₂ of the transitions between bands is already over 1 at 0.3 eV, the lowest energy that is looked at, so no onset is given. A clear window, in which it stays under 1 just above the plasmon, is looked for only where the plasmon lies under 5 eV.", "The absorption of a small sphere of it in water has no strong, clear peak between 0.5 and 5 eV, but rises to 50 μm² per μm³ by 5 eV. The sphere's plasmon needs ε₁ near −3.5 and a small ε₂.", "From 2.62 eV to 3.42 eV, ε₁ is negative for one polarisation and positive for another, and that is the widest of several such stretches. But to count as hyperbolic it has to be larger in size than ε₂ in both, and no such range is 0.05 eV wide. Within that stretch it comes nearest at 3.24 eV, where ε is 0.11 + 14i across c and −0.17 + 11i along c."]}, "run_times": {"this_property": ["r²SCAN single point with independent-particle optics (10 atoms, 588 k-points, 72 empty bands, spin-polarised): 39 min on 16 vCPUs (AMD EPYC)."]}}